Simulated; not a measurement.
{"film": "hydrogenated amorphous silicon carbide (SiC:H) with 42% H", "guest": "Ag", "charge": "+1", "method": "Plane-wave PAW DFT in our DFT code, at Γ, in fixed periodic cells with one added atom of the guest. Many starts were proposed by a learned potential, and r²SCAN found every structure here, with a cutoff of 330 eV, coarse grids and a held total spin. Energies are single points at those structures, with a free spin and the program's search for lower electronic states, in r²SCAN, r²SCAN+rVV10 and PBEsol at 570 eV, and in HSE06 and DD-PBE0 at 510 eV. (The cutoffs are smooth, and the program's warnings quote their upper ends, 10% higher.) Another method may prefer another site, spin or path than r²SCAN's. DD-PBE0 is PBE0 with 1/ε∞ of exact exchange, here 0.24. A full shell with a wide gap was tested for a magnetic state only in r²SCAN. There is no spin–orbit coupling, and no thermal or zero-point term. A cell's highest filled and lowest empty Kohn–Sham levels are given where they lie at the guest, shifted for its images, which can put them outside the gap.", "cells": "The film is modelled by 5 periodic cells, with no surface, which were chosen from 12 for a low energy and a wide gap. Each was built from chosen groups, with no dangling bond, by Wooten, Winer and Weaire's bond switching on our own rough springs, at a chosen 1.95 g/cm³, so its chemistry is assumed, and a deposited film has more defects. The learned potential PET-MAD-S 1.6 then relaxed each, with or without a brief anneal, and kept whichever of 70 or more local disturbances lowered it, and r²SCAN+rVV10 relaxed it to zero stress. This record uses 3 of them.", "check_against_measurements": "This film and charge haven't been checked. In the method's main check, which it missed, singly charged ions' barriers in SiO₂ and As₂Se₃ were about a quarter too low. Six looser comparisons were from 56% too low to 31% too high, and four disputed or doubtful measurements were missed by factors of 2 to 9.", "known_errors": "Cells' barriers scatter by a median 21% of their mean. A missed chain leaves a barrier too high, and a missed site too low. Searched twice as hard from another seed, 11 barriers under 2.8 eV moved by a mean of 7% (37% at worst). Higher ones are usually too high: 11 moved by a mean of 12% (39% at worst), mostly downwards. The RPA, at r²SCAN's structures, differed from 113 full shells' barriers by a mean of 4%, and VASP's r²SCAN from 14 barriers by 1%. In cells four times as large, 9 barriers at charge +1 moved by a mean of 1.4%, and 3 other saddles weren't found again. Real films have rarer and deeper traps, and other defects, than a few small cells do.", "film_alone": {"atoms_in_a_cell": {"Si": 40, "C": 44, "H": 60}, "density_g_per_cm3": 1.98, "r²SCAN_permittivity_at_Γ_as_a_median_of_three_cells": {"static": 5.76, "optical": 4.25}, "gap_at_Γ_eV": {"r²SCAN": 3.09, "r²SCAN+rVV10": 3.06, "PBEsol": 2.67, "HSE06": 3.7, "DD-PBE0": 4.37}}, "definitions": "A cell's barrier is the highest top on the lowest chain of hops found that takes the guest from its lowest site to a site at least 10 Å away, and counts from the lowest site. The search, in r²SCAN, pulled the guest from the low sites in many directions, ran elastic bands between some of them, converged the saddles that mattered, and relaxed to both sides of each. The other methods were run only at the first site and r²SCAN's one or two highest tops, so they can miss their own highest. It's that atom's own barrier, with no field and no other defect. The charge is the whole cell's, and the barrier has no correction for its images. The film's strain energy is that of its atoms as they stand, with the guest taken away, over the untouched film. Its lasting change compares the last site with the first, each emptied and relaxed. Two of the film's atoms count as bonded up to 0.33 Å over their covalent radii's sum, unless both are Si, Ge, B or P and they share two or more N, O or C neighbours. A bond is listed as broken or made only if their distance also changes by over 0.5 Å, and a metal's contacts with metals, Si or Ge aren't listed.", "this_charge's_mean_energy_over_the_stablest_at_mid-gap_eV": {"r²SCAN": 0.51, "HSE06": 0.17}, "mean_barrier_eV": {"r²SCAN": 0.8, "r²SCAN+rVV10": 0.79, "PBEsol": 0.92, "HSE06": 0.82, "DD-PBE0": 0.82}, "methods_spread_percent_of_r²SCAN's": 16, "methods_agree_on_the_cells'_order": true, "rates": {"about": "log₁₀ of the rate a second of such a move, from each method's mean barrier, with an assumed prefactor of 10¹³ a second, no field, and the film and the charge unchanged. An error of 0.2 eV is 1.5 powers of ten at 400 °C.", "100 °C": {"r²SCAN": 2.2, "r²SCAN+rVV10": 2.3, "PBEsol": 0.6, "HSE06": 1.9, "DD-PBE0": 1.9, "r²SCAN's_slowest_and_fastest_cells": [-0.9, 4.9]}, "400 °C": {"r²SCAN": 7.0, "r²SCAN+rVV10": 7.1, "PBEsol": 6.1, "HSE06": 6.9, "DD-PBE0": 6.9, "r²SCAN's_slowest_and_fastest_cells": [5.3, 8.5]}}, "by_cell": {"cell 1": {"search": "131 pulls and 4 bands met 20 sites and 6 converged saddles, in 4,843 force calls, of which the last 3,693 gained little or nothing.", "barrier_eV": {"r²SCAN": 1.03, "r²SCAN+rVV10": 1.02, "PBEsol": 1.12, "HSE06": 1.06, "DD-PBE0": 1.06, "RPA on r²SCAN's orbitals, at Γ only, with a screening cutoff of 400 eV": 0.97}, "r²SCAN": {"lowest_site": {"film's_bonds_changed": "none", "neighbours_Å": "H 1.85, H 1.90, H 2.22, H 2.33, H 2.34, Si 3.08", "cell's_moment_μB": 0, "lowest_empty_level": {"over_the_film's_valence_edge_eV": 1.99, "share_on_the_guest": 0.22}, "film's_strain_energy_eV": 0.28, "atoms_within_3.6_Å_of_the_guest_xyz": "H 1.08 1.11 1.01; H -0.60 -1.70 -0.59; H 1.40 -1.71 0.10; H -1.97 1.06 -0.64; H -1.42 -0.02 1.86; H -0.54 0.52 -2.51; C 0.41 1.03 -2.59; H 0.33 1.95 -2.00; Si 2.39 1.61 0.27; C -2.51 0.04 1.74; Si -3.07 0.20 -0.05; Si 2.01 0.04 -2.33; H 3.03 -0.67 -0.09; C 3.03 0.21 -0.72; H -1.20 -0.92 -2.77; Si -1.82 -2.59 -0.91; Si 1.75 -2.64 -1.03; C 1.48 -1.80 -2.71"}, "highest_top": {"distance_from_the_lowest_site_Å": 9.2, "film's_bonds_changed_since_then": "none", "neighbours_Å": "H 1.94, H 1.97, H 2.13, H 2.18, H 2.32, Si 2.94", "cell's_moment_μB": 0, "lowest_empty_level": {"over_the_film's_valence_edge_eV": 1.2, "share_on_the_guest": 0.3}, "film's_strain_energy_eV": 0.31, "atoms_within_3.6_Å_of_the_guest_xyz": "H -0.47 0.36 -1.84; H 1.03 1.44 -0.87; H 0.19 -1.71 1.24; H 1.25 0.11 1.78; H -2.05 -0.53 -0.96; H -1.44 -0.75 2.02; C 0.45 -2.51 0.53; H 1.48 -2.36 0.21; C 1.84 2.09 -0.48; H -1.14 2.46 -0.89; C -2.23 -1.59 -0.78; Si -0.72 -2.68 -0.96; H 2.61 -1.00 -0.94; H 0.51 -1.27 -2.64; H 1.50 2.60 0.42; H 2.79 -0.92 0.81; C 1.41 -0.23 2.82; C 3.24 -0.64 -0.14; H 1.21 -1.29 2.89; Si -0.94 0.86 -3.20; C 0.07 -2.27 -2.59; C -2.38 -1.22 2.36"}, "hops": [{"top_eV": 0.27, "neighbours_at_the_top_Å": "H 1.90, H 1.92, H 2.10, H 2.32", "next_site_eV": 0.11, "neighbours_there_Å": "H 1.90, H 1.97, H 2.14", "guest_moves_Å": 2.8, "film's_largest_move_Å": 0.3}, {"top_eV": 0.92, "neighbours_at_the_top_Å": "H 1.98, H 2.01, H 2.02, C 2.50, Si 2.69", "next_site_eV": 0.41, "neighbours_there_Å": "H 2.19, H 2.23, C 2.40", "guest_moves_Å": 4.8, "film's_largest_move_Å": 0.3}, {"top_eV": 1.03, "neighbours_at_the_top_Å": "H 1.94, H 1.97, H 2.13, H 2.18, H 2.32, Si 2.94", "next_site_eV": 0.83, "neighbours_there_Å": "H 1.84, H 2.08, H 2.12, H 2.27", "guest_moves_Å": 4.6, "film's_largest_move_Å": 0.7}], "film's_bonds_changed_at_the_end": "none", "lasting_change_in_the_film_eV": 0.0}}, "cell 2": {"search": "141 pulls and 4 bands met 30 sites and 12 converged saddles, in 5,437 force calls, of which the last 3,861 gained little or nothing.", "barrier_eV": {"r²SCAN": 0.78, "r²SCAN+rVV10": 0.76, "PBEsol": 0.94, "HSE06": 0.79, "DD-PBE0": 0.8}, "r²SCAN": {"lowest_site": {"film's_bonds_changed": "none", "neighbours_Å": "H 1.93, H 1.97, H 2.07", "cell's_moment_μB": 0, "film's_strain_energy_eV": 0.25, "atoms_within_3.6_Å_of_the_guest_xyz": "H 0.85 -1.37 1.07; H -0.30 0.09 -1.94; H -1.93 0.63 -0.39; H 2.20 1.35 -0.55; H 0.09 2.32 1.30; H -0.31 -2.63 -0.49; H 1.62 1.58 1.51; Si -2.14 1.72 0.68; Si 2.14 -0.88 1.78; Si -0.33 -1.29 -2.62; C 0.24 -2.62 -1.43; H 1.29 -2.45 -1.18; C -0.69 2.85 0.76; H -2.01 -2.28 0.03; C 1.97 0.89 2.28; H -0.27 -0.92 3.02; H -0.30 3.19 -0.19; C -2.31 0.78 2.29; H 1.36 1.01 3.17"}, "highest_top": {"distance_from_the_lowest_site_Å": 5.6, "film's_bonds_changed_since_then": "none", "neighbours_Å": "H 2.13, H 2.18, H 2.27, H 2.31, H 2.34, Si 3.05", "cell's_moment_μB": 0, "lowest_empty_level": {"over_the_film's_valence_edge_eV": 1.07, "share_on_the_guest": 0.37}, "film's_strain_energy_eV": 0.28, "atoms_within_3.6_Å_of_the_guest_xyz": "H -0.65 -1.39 1.48; H -1.40 0.31 -1.64; H 1.81 0.92 1.01; H -0.26 0.37 2.27; H 2.03 -0.87 0.78; H 0.67 2.12 1.13; C 2.50 0.12 0.75; C -2.37 -0.15 -1.35; C -1.35 -2.16 1.11; H -0.40 -1.06 -2.74; H -1.82 1.84 1.51; Si -2.39 -1.84 -0.44; H 1.84 -1.88 -1.65; H -0.71 -3.01 0.87; H 2.75 0.16 -2.04; C 1.21 3.06 1.01; H 1.70 -2.72 1.34; C -2.84 1.48 1.39; H -0.20 3.28 -1.34; Si -3.36 1.13 -0.36"}, "hops": [{"top_eV": 0.78, "neighbours_at_the_top_Å": "H 2.13, H 2.18, H 2.27, H 2.31, H 2.34, Si 3.05", "next_site_eV": 0.16, "neighbours_there_Å": "H 1.83, H 1.97, H 2.25, H 2.26, H 2.36", "guest_moves_Å": 8.0, "film's_largest_move_Å": 0.2, "lesser_sites_passed": 2}, {"top_eV": 0.42, "neighbours_at_the_top_Å": "H 1.80, H 2.03, H 2.09, H 2.20", "next_site_eV": 0.01, "neighbours_there_Å": "H 1.81, H 1.84", "guest_moves_Å": 2.6, "film's_largest_move_Å": 0.2}], "film's_bonds_changed_at_the_end": "none", "lasting_change_in_the_film_eV": 0.0}}, "cell 3": {"search": "144 pulls and 12 bands met 36 sites and 18 converged saddles, in 5,535 force calls, of which the last 3,725 gained little or nothing.", "barrier_eV": {"r²SCAN": 0.6, "r²SCAN+rVV10": 0.59, "PBEsol": 0.69, "HSE06": 0.61, "DD-PBE0": 0.61}, "r²SCAN": {"lowest_site": {"film's_bonds_changed": "none", "neighbours_Å": "H 1.91, H 1.94, H 1.99", "cell's_moment_μB": 0, "film's_strain_energy_eV": 0.28, "atoms_within_3.6_Å_of_the_guest_xyz": "H 0.94 0.78 -1.46; H -1.49 -0.11 1.25; H -0.84 -1.14 -1.40; H 0.59 -0.54 2.42; Si -0.30 -2.57 -1.21; H -0.81 -2.56 1.15; C 0.06 -2.87 0.58; C 2.73 -1.22 0.40; H 1.73 1.53 1.97; H -2.77 1.09 -0.86; Si 1.62 -2.32 1.45; Si -2.92 0.45 1.55; Si 2.03 1.72 -2.07; C 1.19 -1.30 2.96; H 0.24 3.13 -1.52; H -2.38 -2.52 0.79; Si 3.52 0.49 0.51"}, "highest_top": {"distance_from_the_lowest_site_Å": 4.2, "film's_bonds_changed_since_then": "none", "neighbours_Å": "H 2.08, H 2.10, H 2.24, H 2.28, H 2.30", "cell's_moment_μB": 0, "lowest_empty_level": {"over_the_film's_valence_edge_eV": 1.35, "share_on_the_guest": 0.33}, "film's_strain_energy_eV": 0.32, "atoms_within_3.6_Å_of_the_guest_xyz": "H 0.03 -1.86 0.92; H 1.64 -1.31 -0.15; H -1.50 -1.57 -0.55; H 0.56 2.10 -0.70; H 0.18 -1.97 -1.17; H 2.05 1.15 -0.36; C 1.40 1.95 0.00; H -0.02 1.03 2.21; C -0.89 -2.17 -1.26; Si 1.05 2.04 1.86; H 1.42 0.23 -2.62; C 0.30 -2.32 1.87; H -1.75 -0.74 2.69; H -1.95 -0.22 -2.73; H -1.70 3.02 -0.33; H 1.47 -2.28 -2.22; Si 2.86 -2.13 0.18"}, "hops": [{"top_eV": 0.6, "neighbours_at_the_top_Å": "H 2.08, H 2.10, H 2.24, H 2.28, H 2.30", "next_site_eV": 0.33, "neighbours_there_Å": "H 1.85, H 1.98", "guest_moves_Å": 7.9, "film's_largest_move_Å": 1.3, "lesser_sites_passed": 4}, {"top_eV": 0.39, "neighbours_at_the_top_Å": "H 1.77, H 2.22, H 2.25, H 2.36", "next_site_eV": 0.32, "neighbours_there_Å": "H 1.92, H 2.08, H 2.15, H 2.26, H 2.34", "guest_moves_Å": 2.0, "film's_largest_move_Å": 0.5}, {"top_eV": 0.53, "neighbours_at_the_top_Å": "H 1.76, H 1.94, H 2.10, H 2.14", "next_site_eV": 0.24, "neighbours_there_Å": "H 1.83, H 2.01, H 2.07, H 2.08, H 2.19", "guest_moves_Å": 2.5, "film's_largest_move_Å": 2.1, "lesser_sites_passed": 1}, {"top_eV": 0.42, "neighbours_at_the_top_Å": "H 1.83, H 1.94, H 2.05, H 2.06, H 2.06, H 2.24", "next_site_eV": 0.24, "neighbours_there_Å": "H 1.82, H 2.01, H 2.06, H 2.08, H 2.19", "guest_moves_Å": 0.0, "film's_largest_move_Å": 1.8}, {"top_eV": 0.54, "neighbours_at_the_top_Å": "H 1.76, H 1.81, H 1.92, H 2.30", "next_site_eV": 0.39, "neighbours_there_Å": "H 1.88, H 1.90, H 2.06, H 2.12, H 2.24, H 2.31", "guest_moves_Å": 3.2, "film's_largest_move_Å": 0.2, "lesser_sites_passed": 1}], "film's_bonds_changed_at_the_end": "none", "lasting_change_in_the_film_eV": 0.0}}}, "run_times": ["further relaxations at one charge, in r²SCAN at the searches' cutoff, in our DFT code, 3 runs (145 atoms): 48 to 62 s each on one H100.", "a stretch of the search for hops, in r²SCAN at the searches' cutoff, in our DFT code, 3 runs (145 atoms): 477 to 547 s each on one H100.", "single points in r²SCAN, with the search for lower states, in our DFT code, 7 runs (144 to 145 atoms): 74 to 394 s each on 8 vCPUs (AMD EPYC 9755).", "single points in r²SCAN, then r²SCAN+rVV10, then PBEsol, with the search for lower states, in our DFT code, 8 runs (145 atoms): 103 to 149 s each on 8 vCPUs (AMD EPYC 9755).", "single points in HSE06, then DD-PBE0, with the search for lower states, in our DFT code, 8 runs (145 atoms): 14 to 22 s each on one H100.", "relaxations of the film with the guest taken out, in r²SCAN at the searches' cutoff, in our DFT code, 3 runs (144 atoms): 112 to 170 s each on 4 vCPUs (AMD EPYC 9755).", "single point with r²SCAN, then the RPA, in our DFT code, 3 runs (145 atoms): 38 to 40 s each on one H100."]}